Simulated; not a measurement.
{"formula": "MgB4", "space_group": "Pnma", "property": "relaxed structure and ground state", "method": {"name": "vdW-DF3-opt2", "program": "VASP 6.6.1", "in_general": "The crystal is relaxed with density functional theory in VASP, a plane-wave PAW code, using vdW-DF3-opt2, a nonlocal van der Waals functional, with spin. DFT starts from a learned potential's guess (PET-MAD or PET-OMat) where that lies near the starting structure, and from the starting structure too where the guess goes far. A few collinear magnetic orders are tried wherever a moment survives, and the relaxation keeps the starting symmetry unless such an order lowers it. All this is at 0 K, for perfectly ordered crystals, without zero-point energy, spin–orbit coupling or a Hubbard U. VASP gives the energies, forces and stresses, and our own optimiser moves the atoms and the cell, with the stress corrected for the finite cutoff."}, "values": {"volume_Å3_per_atom": 8.87, "density_g_per_cm3": 2.53, "formation_energy_eV_per_atom": -0.141, "band_gap_eV": 0.33, "least_direct_gap_eV": 0.71, "magnetic_order": "none"}, "structure": {"cell": {"a": 5.475, "b": 4.388, "c": 7.383}, "sites": [["Mg", "4c", 0.0441, 0.25, 0.1381], ["B", "4c", 0.0519, 0.25, 0.6479], ["B", "4c", 0.2206, 0.25, 0.8476], ["B", "8d", 0.1333, 0.0581, 0.4371]], "relaxed_in": "vdW-DF3-opt2", "starting_structure": "a measured one from the Crystallography Open Database", "before_relaxation": {"space_group": "Pnma", "cell": {"a": 5.464, "b": 4.428, "c": 7.472}, "sites": [["Mg", "4c", 0.051, 0.25, 0.136], ["B", "4c", 0.059, 0.25, 0.646], ["B", "4c", 0.225, 0.25, 0.843], ["B", "8d", 0.13, 0.058, 0.434]]}}, "measured": ["Measured at an unlisted temperature: a = 5.464 Å, b = 4.428 Å and c = 7.472 Å (Comptes Rendus Hebdomadaires des Seances de l'Academie des Sciences, Serie C, Sciences Chimiques 275, 41, 1972; COD 1511477). The relaxed volume is 1.9% smaller. In the measured cell, the relaxed fractional coordinates put every atom within 0.05 Å of its measured place."], "notes_on_the_results": {"notes": ["Relaxed MgB₄: space group Pnma, 20 atoms in the primitive cell, 8.87 Å³ per atom, 2.53 g/cm³", "Neighbours: Mg has 11 B at 2.35 to 2.75 Å [2 more B at 2.98 Å]. B1 has 6 B at 1.74 to 1.82 Å and 2 Mg at 2.75 Å. B2 has 4 B (2 at 1.70, 1 at 1.74 and 1 at 1.81 Å) and 3 Mg (1 at 2.35 and 2 at 2.63 Å). B3 has 5 B at 1.68 to 1.82 Å and 3 Mg (1 at 2.41, 1 at 2.47 and 1 at 2.67 Å). The shortest Mg–Mg distance is 3.03 Å.", "Formation energy: −0.141 eV per atom, from hcp Mg (space group P6_3/mmc) and α-rhombohedral B (space group R-3m).", "Magnetism: no moments survive from a start with parallel spins.", "Band gap (vdW-DF3-opt2): 0.33 eV, indirect, from Γ to a point near k = (0.33, 0, 0.47). The least direct gap is 0.71 eV, at a point near k = (0, 0, 0.17). Here k is in the reciprocal axes of the conventional cell."]}, "run_times": {"this_calculation": ["VASP, vdW-DF3-opt2 single point, 2 runs (20 atoms): 32 s (36 k-points, spin-polarised, light settings) and 46 s (120 k-points) on 32 vCPUs (AMD EPYC).", "The learned potential PET-OMat, finite-difference Hessian to precondition DFT's relaxation (20 atoms): 10 s on 4 vCPUs (AMD EPYC).", "VASP, vdW-DF3-opt2 relaxation (20 atoms, 72 k-points, 5 steps): 2.4 min on 32 vCPUs (AMD EPYC).", "VASP, vdW-DF3-opt2 single point with band energies (20 atoms, 120 k-points, bands at 172 k-points): 1.8 min on 32 vCPUs (AMD EPYC).", "Together these used 2.9 vCPU-hours."]}}